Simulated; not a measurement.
{"title": "Selective deposition: the packing of a layer of IMe [1,3-dimethylimidazol-2-ylidene] on amorphous SiO₂ with 4.1 OH per nm²", "series": [{"series": "Selective deposition: a layer of IMe [1,3-dimethylimidazol-2-ylidene] on each surface", "what_changes": "the surface"}, {"series": "Selective deposition: a layer of each inhibitor on amorphous SiO₂ with 4.1 OH per nm²", "what_changes": "the inhibitor"}], "layer": "a layer of C₅H₉N₂ from IMe, in place of some of the face's H", "equation": "IMe + H* → C₅H₉N₂*", "notation": "A star marks what is bound to the surface.", "method": {"slab": "The slab was cut from a glass that the learned potential PET-MAD-S 1.6 quenched from the melt, and that r²SCAN+rVV10 relaxed to zero stress. Its lower part is held, and the cut bonds there are capped with H or OH. That potential chose which silanols to condense, and annealed the top, and r²SCAN+rVV10 then chose among several forms. For this record DFT relaxed all but the 34 held atoms of the slab's 101 (Si₂₉H₁₂O₆₀), in a periodic cell of 12.05 by 12.04 Å at 91° (1.45 nm²) that is 27.5 Å high.", "dft": "Plane-wave PAW DFT, with a cutoff of 540 eV (around which the plane waves fade out), the Γ point alone, Gaussian smearing of 0.01 eV and a dipole correction. Each gas is one molecule in a box, at the same cutoff. Structures were converged on r²SCAN+rVV10's own forces, nearly always to 0.04 eV/Å, and to 0.1 unless a doubt says otherwise, by our optimiser, in which a learned potential only chooses the next point. Each energy is then a single point with a search for lower electronic states, magnetic ones included. The values in HSE06-D3(BJ), optB88-vdW, rev-vdW-DF2 and ωB97M-V are such single points on r²SCAN+rVV10's structures, and not those methods' own minima or saddles.", "form": "Its form is the product of a first reaction on the clean face: protonation of its carbene by the face's O–H.", "search": "Molecules were added one at a time, from 177 starts in all, which the potential PET-MAD (PET-MAD-S 1.6, learned from r²SCAN without spin), with D3(BJ) added, relaxed and ranked. In that search each took the lowest site that was left, and the earlier ones kept theirs, though DFT may have preferred other sites at each coverage. The best were also annealed from 450 K with a second learned potential. At each listed coverage DFT took a few steps from the best few of each search, and relaxed the lowest. A lower packing may exist."}, "known_errors": ["This method's transition states missed our check against measurements: r²SCAN+rVV10 put 18 of 19, mostly of small molecules on silicon and metals, lower against the gas than experiments do, and was off by 0.38 eV on average (76% of their mean size, or 3.7 decades in a rate at 250 °C), and rev-vdW-DF2 by 0.30 eV (59%). A second check judged r²SCAN+rVV10's mean errors by pass marks that we fixed beforehand. Its measurements are mostly of small molecules, and its desorptions mostly of weakly bound ones, near 200 K. The 55 free-energy barriers to desorption from metals were 22% off, mostly too high, which passes, but is no better than guessing one value for all (rev-vdW-DF2 was 30% off, mostly too low, and misses). Without Au and Ag r²SCAN+rVV10's error is 32%, which would miss. The 31 on bare oxides and graphite were 18% off, which passes (rev-vdW-DF2 was 29% off, and misses). The 20 prefactors of desorption were 1.5 decades off, mostly too high, which only just passes, but is no better than guessing one value for all. The 16 free-energy barriers to a first reaction on metals were 26% off, mostly too low, which misses (rev-vdW-DF2 was 26% off, mostly too low, and misses). The 14 free-energy barriers to a layer's decomposition on metals were 51% off, mostly too high, which misses, and is no better than guessing one value for all (rev-vdW-DF2 was 50% off, and misses). The worst was four times too high, in a perfect layer that left its fragments no free site, and 3 more layers gave no value. The 10 chances that a precursor reacts at a collision were 4.2 decades off, too high in 8, which misses, and is no better than guessing one value for all (rev-vdW-DF2 was 4.0 decades off, too high in 8, and misses). About half of those references are our estimates from the dose that saturates a face, whereas the calculation is for its best site. The 12 chances that H₂ or CH₄ reacts at a collision with a metal were 1.6 decades off, too high in 12, which passes (rev-vdW-DF2 was 1.0 decades off, too high in 10, and passes). The 43 full layers' densities were 27% off, which misses. On metals the outcome was right for 42 of 43 molecules that react on heating, and 18 of 27 that leave whole, which misses. Another 5 of its slowest cases hadn't ended. No rate was checked for a precursor of Mo, Ru or Hf, on a native oxide, or for any precursor on a layer.", "Of 30 random early layers that were searched again, twice as hard and from another seed, 28 (nine on conductors) were compared in r²SCAN+rVV10, as the other two had since been given another form. The full layer's count changed in 10 (36%), by one molecule in seven and by two in three, so its density is rough. At the same coverage the mean energy of adding moved by 0.05 eV on average (4% of its mean size), either way. The first molecule's moved by over 0.1 eV in five, and by 0.69 eV (32%) at most.", "This is one patch of 1.5 nm² of one glass, whose sites differ from each other and from other patches'. It has strained small rings, and hollows about 5 Å deep.", "Every molecule takes one form, that of the first on the clean face, and counts only if it lies about as close to the face as that. Later reactions, such as further bonds to the face or cross-links, are left out, as are the barriers to adding each molecule. The cell holds a whole number of molecules, so the density comes in steps of 0.69 per nm². A real layer has disorder and gaps that so small a cell can't show.", "Energies are electronic ones, extrapolated to no smearing, with no zero-point, thermal or entropy terms and no spin–orbit coupling. They hold for this slab and coverage, and the slab's size wasn't varied for this case.", "These are calculated steps on ideal slabs, and no forecast of whether or where a film grows, even where the methods agree. A rule that we built on such steps called 22 of 50 published cases of selective deposition rightly (44%), where always saying “no selectivity” gets 25.", "The SiO₂ slab isn't in its lowest form. The values here count from the slab as it was prepared, unless they say otherwise."], "doubts": ["Some of these results are doubtful; see the notes after them."], "coverages": {"about": "An energy of adding is the equation's, for each molecule that was added since the row before, and is negative where that is favourable. Heights are those of each molecule's top atom above the clean face's four highest heavy atoms. The hidden share and the widest opening (a circle's diameter) are of the molecules' van der Waals spheres, seen from straight above. The spacing is the mean distance to the nearest molecule's foot. Charges are Bader's, for each molecule's largest fragment. All but the energies are r²SCAN+rVV10's.", "in_order": [{"molecules": 0, "per_nm2": 0.0, "protons_on_the_face": {"O–H": 6}, "dipole_e_Å": -0.49, "levels_from_the_vacuum_eV": {"highest_filled": -8.16, "lowest_empty": -1.93}}, {"molecules": 1, "per_nm2": 0.7, "is": "the full layer", "energy_of_adding_eV": {"r²SCAN+rVV10": -2.24, "rev-vdW-DF2": -2.24, "optB88-vdW": -2.5, "HSE06-D3(BJ)": -2.26, "ωB97M-V": -2.17}, "bonds_to_the_face": "none", "heights_Å": [2.6], "spacing_Å": 12.0, "hidden_share": 0.25, "widest_opening_Å": 9.8, "charge_e": 0.94, "protons_on_the_face": {"O–H": 5}, "dipole_e_Å": -0.08, "levels_from_the_vacuum_eV": {"highest_filled": -6.53, "lowest_empty": -1.88}}, {"molecules": 2, "per_nm2": 1.4, "is": "one more than the full layer", "bonds_to_the_face": "none", "heights_Å": [1.6, 3.4], "spacing_Å": 6.3, "hidden_share": 0.54, "widest_opening_Å": 4.6, "charge_e": 0.89, "protons_on_the_face": {"O–H": 4}, "dipole_e_Å": 0.62, "levels_from_the_vacuum_eV": {"highest_filled": -5.4, "lowest_empty": -1.08}}]}, "full_layer": {"criterion": "By our own criterion the layer is full once further molecules would each gain over 0.6 eV less than the first, on average. That includes 0.1 eV, as its first molecule lies deeper than in the separate calculation on the clean face. The rest is the least limit that we use.", "molecules": 1, "per_nm2": 0.7, "count_by_each_method_among_the_listed_coverages": {"r²SCAN+rVV10": 1, "rev-vdW-DF2": 1, "optB88-vdW": 1, "HSE06-D3(BJ)": 1, "ωB97M-V": 1}}, "values": [{"quantity": "the energy of adding the first molecule", "eV": {"r²SCAN+rVV10": -2.24, "rev-vdW-DF2": -2.24, "optB88-vdW": -2.5, "HSE06-D3(BJ)": -2.26, "ωB97M-V": -2.17}, "agreement": "The slab's 5 methods with dispersion agree on the sign, and span 0.33 eV, or 15% of r²SCAN+rVV10's value."}], "structure": {"about": "The full layer as r²SCAN+rVV10 relaxed it, in Å, without the hydrogens on carbon. The vacuum lies along +z.", "cell_in_the_plane": [[12.05, 0.0], [-0.18, 12.04]], "molecules": ["C 3.27 7.75 17.45; N 3.25 6.57 16.61; C 2.23 5.64 16.55; C 2.63 4.68 15.67; N 3.87 5.04 15.22; C 4.67 4.33 14.23; C 4.23 6.19 15.79"]}, "notes_on_the_results": {"doubts": ["The layer that we call full hides 25% of the face, not counting the face's own groups, and has an opening 9.8 Å wide. One more molecule can be added, and only our criterion on its energy stops the layer there."]}, "run_times": ["search for a layer's packing with the learned potential PET-MAD and D3(BJ), 4 runs (117 to 165 atoms): 338 to 461 s each on 32 vCPUs (AMD EPYC).", "r²SCAN+rVV10 relaxation, with the learned potential PET-MAD choosing the steps, 2 runs (101 atoms): 23 to 116 s each on 16 vCPUs (AMD EPYC, Intel Xeon).", "r²SCAN+rVV10 single point, with a search for lower electronic states, 4 runs (101 to 131 atoms): 45 to 77 s each on 16 vCPUs (AMD EPYC, Intel Xeon).", "anneals by molecular dynamics, and relaxations with a learned potential, and not DFT, 2 runs (116 to 131 atoms): 121 to 122 s each on one shared H100.", "r²SCAN+rVV10 start of a relaxation, with the learned potential PET-MAD choosing the steps, 10 runs (116 to 131 atoms): 37 to 115 s each on 16 vCPUs (AMD EPYC, Intel Xeon).", "r²SCAN+rVV10 relaxation of a molecule in the DFT code, with the learned potential PET-MAD choosing the steps (15 atoms): 32 s on 8 vCPUs (AMD EPYC).", "r²SCAN+rVV10 single point of a molecule in the DFT code, with a search for lower electronic states (15 atoms): 31 s on 8 vCPUs (AMD EPYC).", "rev-vdW-DF2 single point, with a search for lower electronic states, 4 runs (101 to 131 atoms): 35 to 213 s each on 16 vCPUs (AMD EPYC, Intel Xeon).", "optB88-vdW single point, with a search for lower electronic states, 4 runs (101 to 131 atoms): 28 to 57 s each on 16 vCPUs (AMD EPYC, Intel Xeon).", "HSE06-D3(BJ) single point, with a search for lower electronic states (101 atoms): 16 s on one H200.", "ωB97M-V single point, with a search for lower electronic states (101 atoms): 29 s on one H200.", "HSE06-D3(BJ) single point, with a search for lower electronic states, 3 runs (101 to 131 atoms): 408 to 619 s each on 16 vCPUs (Intel Xeon).", "ωB97M-V single point, with a search for lower electronic states (116 atoms): 1,367 s on 16 vCPUs (Intel Xeon).", "ωB97M-V single point, with a search for lower electronic states, 2 runs (101 to 131 atoms): 26 s each on one H100.", "rev-vdW-DF2 single point of a molecule in the DFT code, with a search for lower electronic states (15 atoms): 16 s on 8 vCPUs (AMD EPYC).", "optB88-vdW single point of a molecule in the DFT code, with a search for lower electronic states (15 atoms): 57 s on 8 vCPUs (Intel Xeon).", "HSE06-D3(BJ) single point of a molecule in the DFT code, with a search for lower electronic states (15 atoms): 72 s on 8 vCPUs (Intel Xeon).", "ωB97M-V single point of a molecule in the DFT code, with a search for lower electronic states (15 atoms): 153 s on 8 vCPUs (Intel Xeon)."]}